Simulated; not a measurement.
{"material": "amorphous SiO₂/largely crystalline HfO₂ with an oxide layer of 75% Ba and 25% Eu", "family": "dipole layers between amorphous silica and largely crystalline hafnia", "design": {"dopant": "Eu", "codopant": "Ba", "share": 75}, "added_cations_1e14_per_cm2": {"Ba": 5.44, "Eu": 1.81}, "method": "Learned potentials made this structure. NEP89 quenched the two films, and PET-MAD relaxed them, and then, with every mass set to 25 u, melted the middle of the stack at 5000 K, held it at 3200 K for 4.5 ps, cooled it to 1400 K in 9 ps and then to 100 K, and relaxed it. r²SCAN in VASP at 420 eV (PAW, Γ point, dipole correction) then relaxed it for up to 12 steps, towards 0.12 eV/Å. Atoms tagged 0 stayed where the potentials put them, and those tagged 2 moved as one body. A threshold shift is the vacuum step of a blank, which is the same stack with a layer of HfO₂, less this stack's. The learned potential is poor for open 4f shells, so it melted Y in place of Eu, and only the DFT relaxation tells the two apart. There Eu is trivalent, with its 4f electrons held in the core, so their levels are left out of the gap. Our DFT code has no PAW file of Eu, Gd or Yb with 4f in the core, so VASP calculated these cells. The undoped ones are our DFT code's.", "check_against_measurements": "This method missed its check: for six elements, differences between mean shifts were 0.32 V off, where 0.25 was allowed and predicting no change gives 0.44. That supports a large change's direction, and not its size. The other quantities are unchecked. No measured shift was compared for Ba. No measured shift was compared for Eu.", "limits": "There is no silicon channel, gate metal or fixed charge, and the layer was put at the interface by hand. The potentials have no explicit long-range electrostatics. PET-MAD's energies favour large dipoles more than r²SCAN's do, so it probably exaggerates differences between layers. The slab's free faces can set its gap. The melt's height is fixed by an assumed volume for each oxide, which the added thickness mostly repeats.", "note": "This is one small glass. Its step scatters from glass to glass by 0.6 to 1.2 V, depending on the layer, so only the mean of many is a prediction. A state's shares are of its weight inside VASP's PAW spheres, and another division would give other shares.", "zero_of_the_shifts": "The blank only adds HfO₂ to HfO₂, which should shift nothing, yet its vacuum step lies 0.26 ± 0.05 V from that of the stack with no layer, for an unknown cause. So the zero of these shifts is unsure by about that much, and those from the blank were mostly more negative than the measured ones.", "threshold_shift_of_all_cells_V": {"mean": -1.198, "standard_error": 0.086, "cells": 127, "mean_from_the_stack_with_no_layer": -0.934}, "r2SCAN": {"vacuum_step_hafnia_less_silica_eV": 0.207, "slab_gap_eV": 3.549, "highest_filled_state_shares": {"O": 0.92, "Si": 0.0, "Hf": 0.08, "Ba": 0.0, "Eu": 0.0}, "lowest_empty_state_shares": {"O": 0.49, "Si": 0.31, "Hf": 0.04, "Ba": 0.12, "Eu": 0.04}, "threshold_shift_V": -1.297, "largest_force_left_eV_per_angstrom": 0.47, "dopants": {"Ba": {"effective_coordination_number": 4.75, "oxygen_bond_angstrom": 2.631, "share_of_its_oxygens_on_Si": 0.68, "share_of_its_oxygens_on_Hf": 0.36}, "Eu": {"effective_coordination_number": 4.8, "oxygen_bond_angstrom": 2.285, "share_of_its_oxygens_on_Si": 0.4, "share_of_its_oxygens_on_Hf": 0.7}}, "Si_O_Si_bridges": 43, "oxygens_on_one_Si": 11, "O_O_bonds": 0}, "structure_from_the_learned_potentials": {"cell_angstrom": [10.5, 10.5, 30.0], "elements": "O O O Si O O Si Si O O O O O O Si O O Si Si O O O Si O O Si Si Si Si O O O Si Si O O O O O O O O O Si O Si O O O O O O Si Si Si O Si O Si O Si O O Si O Si Si O O O O O O O Hf Hf O O O Hf O O O Hf O Hf Hf O O O O Hf O Hf O O Hf O Hf O Hf O O Hf O Hf O O O O O O Hf O O O O Hf Hf Hf O O O O O Hf O Hf O O O Hf Hf Hf O O Hf O Hf O O O O O O Ba O Ba Ba O Eu Eu Ba O O Ba O O O O Ba", "tags": "01010100010011000111100111110000001010000111001100110011100000001111001121211112211112222111111121111222212212222111221122211112121121122122112111111111111111111", "positions_angstrom": [[1.491, 1.993, 8.966], [3.044, 3.003, 10.852], [9.067, 2.102, 5.46], [7.192, 5.824, 11.29], [9.126, 8.83, 7.618], [5.414, 3.147, 13.105], [10.117, 4.784, 8.342], [3.852, 3.66, 6.629], [1.049, 8.034, 7.684], [4.956, 8.619, 10.339], [8.272, 7.332, 5.617], [5.706, 0.946, 8.187], [7.237, 2.148, 9.924], [0.188, 10.088, 9.389], [5.2, 6.271, 7.244], [8.322, 10.027, 5.422], [3.523, 3.583, 8.189], [0.465, 1.139, 9.995], [8.971, 4.458, 13.171], [2.638, 7.538, 10.197], [6.536, 9.339, 12.29], [2.605, 4.09, 5.717], [10.39, 8.672, 8.62], [1.063, 0.958, 11.501], [1.852, 4.953, 10.031], [8.523, 3.246, 10.441], [6.526, 8.818, 10.799], [5.119, 4.698, 13.268], [1.323, 4.971, 6.091], [8.034, 4.657, 5.814], [4.728, 7.453, 6.238], [4.507, 6.543, 8.691], [7.152, 0.854, 8.938], [3.943, 8.838, 6.534], [7.382, 4.58, 10.306], [4.949, 4.838, 6.539], [9.795, 4.411, 9.887], [9.481, 3.463, 7.638], [6.614, 1.457, 5.741], [8.233, 0.871, 7.719], [0.058, 4.29, 5.352], [7.182, 9.937, 9.773], [0.017, 4.407, 13.47], [3.926, 7.902, 9.32], [1.112, 4.947, 7.719], [1.286, 8.006, 6.072], [9.593, 1.931, 10.152], [5.706, 5.285, 14.69], [4.82, 10.1, 6.107], [6.773, 6.34, 7.505], [8.567, 3.256, 12.126], [0.048, 7.458, 9.82], [9.26, 3.594, 6.021], [5.319, 1.043, 6.597], [2.445, 3.366, 9.411], [6.744, 3.846, 16.649], [7.046, 5.082, 15.653], [9.29, 6.03, 7.702], [9.034, 8.709, 5.993], [0.013, 8.662, 5.344], [8.076, 6.075, 6.621], [2.578, 8.879, 5.683], [1.52, 6.485, 5.594], [8.101, 0.973, 6.096], [7.276, 7.35, 10.635], [1.666, 0.378, 12.97], [1.374, 6.536, 10.412], [1.147, 6.435, 11.984], [3.565, 8.89, 8.113], [4.25, 2.17, 6.201], [8.146, 4.444, 14.583], [4.344, 0.698, 15.839], [6.88, 5.385, 23.95], [5.584, 1.794, 18.266], [4.168, 5.622, 24.05], [4.334, 8.666, 20.494], [1.894, 1.652, 14.024], [5.5, 0.088, 20.368], [7.252, 6.512, 16.362], [4.284, 1.719, 24.089], [8.192, 0.27, 24.092], [0.358, 10.364, 20.761], [2.463, 3.932, 20.764], [1.595, 0.042, 19.02], [0.32, 8.986, 18.6], [6.949, 7.312, 23.263], [1.386, 3.578, 22.48], [5.246, 7.335, 24.483], [10.466, 3.502, 24.069], [8.284, 7.488, 19.497], [1.947, 10.365, 16.783], [6.976, 0.283, 18.429], [0.097, 7.028, 20.811], [2.552, 1.604, 15.995], [8.223, 1.362, 21.744], [7.964, 2.161, 18.877], [9.542, 9.092, 23.885], [3.04, 7.053, 21.051], [3.894, 5.439, 20.144], [5.455, 7.125, 20.009], [9.483, 1.694, 20.092], [8.008, 8.07, 24.656], [8.295, 6.195, 22.119], [9.158, 5.122, 23.643], [5.675, 1.968, 22.656], [4.282, 1.698, 19.868], [2.698, 2.128, 23.008], [4.878, 5.409, 22.235], [0.61, 9.804, 13.577], [2.314, 5.034, 23.487], [2.962, 0.011, 24.249], [8.467, 9.025, 22.174], [6.37, 3.89, 22.501], [7.467, 4.122, 20.857], [3.272, 9.437, 22.014], [2.609, 0.886, 20.663], [10.241, 6.782, 24.129], [4.157, 8.948, 23.719], [6.727, 6.903, 18.374], [4.054, 9.49, 16.938], [4.615, 3.669, 24.564], [5.476, 0.029, 24.209], [8.003, 3.309, 23.548], [3.306, 9.256, 18.846], [2.956, 1.723, 18.32], [9.118, 5.516, 20.37], [8.504, 10.299, 19.562], [9.369, 1.814, 23.426], [5.066, 3.501, 20.293], [0.19, 0.364, 24.037], [5.327, 5.328, 18.39], [6.641, 3.698, 18.835], [6.812, 0.129, 22.584], [9.7, 8.734, 20.287], [2.623, 5.402, 18.633], [2.861, 7.362, 23.945], [1.671, 0.232, 22.516], [0.299, 1.496, 18.549], [1.278, 6.839, 22.738], [5.782, 8.783, 22.316], [0.227, 1.992, 21.896], [10.477, 5.034, 22.107], [0.82, 8.808, 22.852], [5.864, 8.966, 17.867], [3.544, 5.113, 13.356], [3.537, 5.553, 16.369], [3.122, 10.285, 12.603], [9.649, 8.294, 12.241], [3.956, 8.017, 13.131], [10.074, 3.768, 19.81], [1.486, 3.547, 18.707], [1.823, 4.232, 12.411], [4.868, 1.327, 11.443], [8.427, 5.855, 12.408], [7.799, 0.183, 16.662], [6.65, 1.794, 15.148], [7.969, 5.236, 18.654], [2.048, 3.419, 16.475], [5.772, 5.716, 12.11], [3.767, 8.077, 15.716], [9.97, 9.487, 16.359]]}, "structure_after_r2SCAN": {"cell_angstrom": [10.5, 10.5, 30.0], "elements": "O O O Si O O Si Si O O O O O O Si O O Si Si O O O Si O O Si Si Si Si O O O Si Si O O O O O O O O O Si O Si O O O O O O Si Si Si O Si O Si O Si O O Si O Si Si O O O O O O O Hf Hf O O O Hf O O O Hf O Hf Hf O O O O Hf O Hf O O Hf O Hf O Hf O O Hf O Hf O O O O O O Hf O O O O Hf Hf Hf O O O O O Hf O Hf O O O Hf Hf Hf O O Hf O Hf O O O O O O Ba O Ba Ba O Eu Eu Ba O O Ba O O O O Ba", "tags": "01010100010011000111100111110000001010000111001100110011100000001111001121211112211112222111111121111222212212222111221122211112121121122122112111111111111111111", "positions_angstrom": [[1.491, 1.993, 8.966], [3.095, 2.954, 10.819], [9.067, 2.102, 5.46], [7.239, 5.828, 10.94], [9.126, 8.83, 7.618], [5.288, 3.284, 12.965], [10.117, 4.784, 8.342], [3.852, 3.66, 6.629], [1.049, 8.034, 7.684], [5.0, 8.621, 10.285], [8.272, 7.332, 5.617], [5.706, 0.946, 8.187], [7.189, 2.149, 9.902], [0.191, 10.104, 9.343], [5.2, 6.271, 7.244], [8.322, 10.027, 5.422], [3.523, 3.583, 8.189], [0.435, 1.153, 9.935], [8.995, 4.506, 12.9], [2.649, 7.527, 10.217], [6.7, 9.15, 12.212], [2.605, 4.09, 5.717], [10.39, 8.672, 8.62], [0.979, 1.031, 11.448], [1.877, 4.954, 10.044], [8.508, 3.234, 10.307], [6.593, 8.761, 10.688], [5.182, 4.878, 12.948], [1.323, 4.971, 6.091], [8.034, 4.657, 5.814], [4.728, 7.453, 6.238], [4.507, 6.543, 8.691], [7.152, 0.854, 8.938], [3.943, 8.838, 6.534], [7.445, 4.58, 9.96], [4.949, 4.838, 6.539], [9.85, 4.376, 9.878], [9.481, 3.463, 7.638], [6.614, 1.457, 5.741], [8.233, 0.871, 7.719], [0.058, 4.29, 5.352], [7.209, 9.948, 9.737], [0.025, 4.33, 13.142], [3.914, 7.895, 9.326], [1.112, 4.947, 7.719], [1.286, 8.006, 6.072], [9.528, 1.902, 10.017], [5.981, 5.62, 14.18], [4.82, 10.1, 6.107], [6.773, 6.34, 7.505], [8.418, 3.276, 11.983], [0.056, 7.468, 9.82], [9.26, 3.594, 6.021], [5.319, 1.043, 6.597], [2.438, 3.398, 9.426], [6.716, 4.182, 16.262], [7.183, 5.383, 15.288], [9.29, 6.03, 7.702], [9.034, 8.709, 5.993], [0.013, 8.662, 5.344], [8.076, 6.075, 6.621], [2.578, 8.879, 5.683], [1.52, 6.485, 5.594], [8.101, 0.973, 6.096], [7.344, 7.348, 10.317], [1.726, 0.432, 12.817], [1.383, 6.515, 10.496], [1.108, 6.529, 12.048], [3.565, 8.89, 8.113], [4.25, 2.17, 6.201], [8.326, 4.61, 14.377], [4.67, 0.94, 15.392], [7.101, 5.722, 23.464], [5.823, 2.079, 17.827], [4.389, 5.959, 23.564], [4.642, 8.978, 20.088], [2.12, 1.792, 13.727], [5.842, 0.442, 19.962], [7.398, 6.821, 15.963], [4.505, 2.057, 23.603], [8.413, 0.608, 23.606], [0.618, 10.712, 20.3], [2.686, 4.33, 20.3], [1.883, 0.334, 18.595], [0.709, 9.233, 18.25], [7.17, 7.65, 22.778], [1.607, 3.915, 21.995], [5.467, 7.672, 23.997], [10.687, 3.84, 23.583], [8.643, 7.772, 19.017], [2.31, 10.605, 16.401], [7.246, 0.593, 18.029], [0.38, 7.33, 20.374], [2.928, 1.861, 15.732], [8.47, 1.668, 21.242], [8.194, 2.457, 18.447], [9.763, 9.43, 23.399], [3.334, 7.419, 20.556], [4.14, 5.762, 19.718], [5.807, 7.471, 19.64], [9.757, 1.987, 19.617], [8.229, 8.408, 24.17], [8.516, 6.532, 21.633], [9.379, 5.459, 23.158], [5.896, 2.306, 22.17], [4.56, 1.977, 19.419], [2.919, 2.466, 22.522], [5.099, 5.746, 21.749], [0.713, 9.91, 13.543], [2.535, 5.372, 23.001], [3.184, 0.349, 23.763], [8.688, 9.363, 21.689], [6.591, 4.228, 22.016], [7.696, 4.461, 20.383], [3.508, 9.802, 21.521], [2.846, 1.286, 20.179], [10.462, 7.119, 23.644], [4.378, 9.286, 23.233], [7.002, 7.217, 18.001], [4.405, 9.766, 16.553], [4.836, 4.007, 24.078], [5.697, 0.367, 23.724], [8.224, 3.646, 23.062], [3.695, 9.73, 18.46], [3.221, 2.105, 17.808], [9.361, 5.83, 19.914], [8.862, 10.574, 19.005], [9.59, 2.151, 22.94], [5.294, 3.76, 19.878], [0.411, 0.702, 23.551], [5.579, 5.655, 18.092], [6.871, 4.005, 18.439], [7.033, 0.466, 22.098], [9.997, 9.04, 19.877], [2.888, 5.767, 18.182], [3.082, 7.7, 23.459], [1.892, 0.57, 22.03], [0.559, 1.742, 18.03], [1.499, 7.177, 22.252], [6.004, 9.121, 21.83], [0.455, 2.333, 21.419], [10.667, 5.332, 21.614], [1.041, 9.146, 22.366], [6.183, 9.24, 17.499], [3.653, 5.376, 13.162], [3.948, 5.768, 16.024], [3.126, 10.289, 12.34], [9.669, 8.31, 12.29], [4.033, 8.044, 12.932], [10.286, 4.055, 19.33], [1.708, 3.903, 18.214], [2.052, 3.895, 12.689], [4.914, 1.333, 11.375], [8.431, 5.858, 12.101], [7.984, 0.478, 16.238], [6.986, 2.105, 14.769], [8.206, 5.525, 18.188], [2.347, 3.743, 15.824], [5.769, 5.7, 11.637], [4.055, 8.282, 15.456], [10.219, 9.889, 16.097]]}, "run_times": ["melt and quench of 2 cells with the learned potential PET-MAD, 64 runs (161 atoms): 1,944 to 5,264 s each on 4 vCPUs (AMD EPYC, Intel Xeon).", "r²SCAN relaxation in VASP, 128 runs (161 atoms): 1,142 to 6,429 s each on 16 vCPUs (AMD EPYC, Intel Xeon).", "HSE06 single point in VASP, 4 runs (161 atoms): 1,401 to 2,580 s each on 16 vCPUs (AMD EPYC)."]}